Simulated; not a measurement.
{"formula": "LiCuPa2S5", "space_group": "Cmc2_1", "property": "Bader charges", "method": {"name": "r²SCAN, with Bader's analysis of the density", "program": "our DFT code", "known_error": "In our tests on over 100 crystals, our DFT code's and VASP's mean charges of an element differed by 0.01 e in the median, and by about 0.3 e at most, in perchlorates, where our DFT code's match a calculation with all the electrons."}, "notes": ["Sites are numbered by element in the order of the structure's list, and are given only where an element's atoms differ by 0.05 e or more.", "A Bader charge is not an oxidation state: in a salt it's usually smaller, and in an alloy it also counts how the atoms share the space.", "Our own script averages the atoms' charges, and gives any maximum of the density on a bond between two like atoms of a non-metal or metalloid to those atoms.", "The values leave out spin–orbit coupling.", "The remaining notes are on the crystal's structure and ground state.", "Few compounds of Pa have been made, so a missing competing phase is likelier than usual.", "A partly filled 5f shell has several states in r²SCAN, and a calculation can end in one that is up to 0.1 eV per atom above the lowest, with another gap and another ranking of the magnetic orders.", "r²SCAN puts the filled 5f levels of protactinium too high and the empty ones too low, so the real gap may be much wider than r²SCAN's.", "The ground state's band edges weren't searched for again with spin–orbit coupling, so its gap with that may be too wide. The ground state's two gaps alone don't show whether spin–orbit coupling has inverted the bands.", "r²SCAN can choose the wrong magnetic order, or give one to a crystal that really has none."], "caution": "The crystal's structure or ground state is in some doubt; see the notes after the results.", "structure": {"cell": {"a": 3.749, "b": 15.732, "c": 11.461}, "sites": [["Li", "4a", 0, 0.1739, 0], ["Cu", "4a", 0, 0.4492, 0.3954], ["Pa", "4a", 0, 0.1227, 0.3141], ["Pa", "4a", 0, 0.1252, 0.6647], ["S", "4a", 0, 0.0056, 0.9823], ["S", "4a", 0, 0.3051, 0.6567], ["S", "4a", 0, 0.3118, 0.3279], ["S", "4a", 0, 0.3329, 0.9892], ["S", "4a", 0, 0.4946, 0.7157]], "relaxed_in": "r²SCAN", "starting_structure": "a calculated one from the Alexandria database"}, "values": {"mean_charges_e": {"Li": 0.9, "Cu": 0.47, "Pa": 2.16, "S": -1.14}, "charges_of_unlike_sites_e": {"S1": -1.03, "S2": -1.18, "S3": -1.15, "S4": -1.21, "S5": -1.11}, "mean_basin_volumes_Å3": {"Li": 3.6, "Cu": 12.2, "Pa": 19.1, "S": 23.0}}, "ground_state": {"method": "r²SCAN", "program": "our DFT code", "energy_above_hull_meV_per_atom": 31, "magnetic_order": "antiferromagnetic"}, "notes_on_the_results": {"notes": ["The remaining notes are on the crystal's structure and ground state.", "The ground state's moments on protactinium are the spins alone, without the orbital moments that spin–orbit coupling brings. The real moments on protactinium, and their order, may be quite different, or they may vanish."]}, "run_times": {"this_property": ["Our DFT code, r²SCAN single point with Bader charges (36 atoms, 162 k-points, spin-polarised): 10 min on 16 vCPUs (Intel Xeon)."]}}